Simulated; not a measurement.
{"material": "amorphous La₂Si₂O₇ on InAlAs₂", "family": "amorphous insulators on silicon, germanium and other cubic channels", "design": {"channel": "InAlAs2", "host": "Si", "guest": "La", "share": 0.5, "nitrogen": 0}, "what": "one periodic stack of amorphous La₂Si₂O₇ and InAlAs₂(001), with two interfaces", "formula": "Al24In24La26As40O103Si26", "method": "A stack is periodic, with two abrupt interfaces on InAlAs₂(001), and has no native oxide, interlayer, hydrogen or fixed charge. Both of the channel's faces end in Al and In. The insulator has just enough extra anions to take the electrons of the faces' cut bonds. The channel is an unstrained, ordered cell of eight atoms, and not a random alloy. The insulator was melted and quenched between the faces by the learned potential PET-MAD, with every mass set to 25 u, under restraints that keep the channel whole, its back bonds free of anions, the anions apart and the film unpolarised. Then r²SCAN relaxed it for up to about eight steps at one k-point, with the channel's inner planes held, and lined up the two sides by the potentials at their atoms. The insulator's edges are medians over 6 cells of the glass alone, which PET-MAD quenched and r²SCAN relaxed. They are from PBE0 with 1/ε∞ of exact exchange, in one snapshot of PET-MAD's zero-point and 300 K vibrations. The channel's edges are HSE06's at r²SCAN's lattice, with the valence edge raised as spin–orbit coupling raises r²SCAN's. The code is our DFT code, but for the channel's lattice and spin–orbit shift and the glass's ε∞, which are VASP's.", "check_against_measurements": {"summary": "This method failed its check, against internal photoemission from one group on 12 channels and photoemission from seven groups on silicon. Between channels, a change in the insulator's conduction edge over the channel's valence edge was 0.68 eV off (root mean square), where 0.5 was allowed and predicting no change gives 0.70. A change of insulator was 0.69 eV off for electrons, against 0.64, and 0.87 for holes, against 0.92. Without silica, both were about twice as far off as predicting no change. Against internal photoemission, the conduction edges of insulators other than silica lay 0.5 eV too low on silicon, on average, and 0.5 eV too high on germanium. Barriers for holes were 0.7 eV too high on average, and Al₂O₃'s and HfO₂'s on silicon 0.9 to 2.3 eV too high. Nine of the alloy channels weren't compared, SiGe among them. The channel's gap, which the barrier for electrons subtracts, is unchecked, as are the density, the permittivity and the bonds.", "properties": {}}, "caveats": ["The potential feels no long-range field, and it sets where the ions near the interface end up, and so the interface's dipole. Melting eight pairs again in r²SCAN moved their mean barriers by up to 0.7 eV, and the standard errors leave that out.", "A stack has a gap if r²SCAN gives it over 0.3 eV at its one k-point. The others are averaged in, and the mean is unsound if they are the majority.", "By our own rule, a cell is partly crystallised if its cations' strongest Bragg peak is over half a perfect crystal's. Glassy ones have 0.15 to 0.4 of it, and some lie between.", "The hybrid's gaps of these glasses can miss those of real films by about 2 eV either way. Silica's is 9.9 eV against a measured 8.9 (Afanas'ev and Stesmans, 2000)."], "this_stack": {"electron_barrier_ev": 2.876, "hole_barrier_ev": 2.509, "r2scan_gap_at_one_k_point_ev": 1.882}, "mean_of_all_stacks": {"electron_barrier_ev": 2.53, "hole_barrier_ev": 2.861, "percent_with_a_gap": 100.0}, "partly_crystallised": false, "strongest_bragg_peak_of_the_cations": 0.185, "mean_atom_of_the_channel_faces": {"bonds_to_insulator_anions": 2.062, "bonds_to_insulator_cations": 0.125, "bonds_along_the_face": 0.0, "share_with_under_four_bonds": 0.0}, "largest_force_left_ev_angstrom": 0.149, "quench_ps": 13.8, "structure_from_learned_potential": {"lattice_angstrom": [[11.771, 0.0, 0.0], [0.0, 11.771, 0.0], [0.0, 0.0, 33.27]], "sites_fractional": [["Al", 0.0378, 0.0239, 0.438], ["In", 0.2385, 0.2523, 0.4385], ["Al", 0.9645, 0.4917, 0.451], ["In", 0.2602, 0.7734, 0.4473], ["Al", 0.4729, 0.9811, 0.4435], ["In", 0.781, 0.2597, 0.4482], ["Al", 0.5435, 0.5107, 0.4392], ["In", 0.7368, 0.7565, 0.4361], ["As", 0.1037, 0.3891, 0.4014], ["As", 0.3861, 0.13, 0.3995], ["As", 0.123, 0.874, 0.3966], ["As", 0.3872, 0.6235, 0.4043], ["As", 0.6281, 0.3614, 0.3988], ["As", 0.8965, 0.1315, 0.3978], ["As", 0.6021, 0.883, 0.3952], ["As", 0.8861, 0.6298, 0.3995], ["Al", 0.0038, 0.257, 0.3537], ["In", 0.2539, 0.0043, 0.353], ["Al", 0.0018, 0.7513, 0.354], ["In", 0.2512, 0.5033, 0.3564], ["Al", 0.5023, 0.2506, 0.3541], ["In", 0.7542, 0.0058, 0.3546], ["Al", 0.4951, 0.7452, 0.3543], ["In", 0.7517, 0.5007, 0.3542], ["As", 0.1142, 0.125, 0.3096], ["As", 0.3858, 0.375, 0.3096], ["As", 0.1142, 0.625, 0.3096], ["As", 0.3858, 0.875, 0.3096], ["As", 0.6142, 0.125, 0.3096], ["As", 0.8858, 0.375, 0.3096], ["As", 0.6142, 0.625, 0.3096], ["As", 0.8858, 0.875, 0.3096], ["Al", 0.0, 0.0, 0.2653], ["In", 0.25, 0.25, 0.2653], ["Al", 0.0, 0.5, 0.2653], ["In", 0.25, 0.75, 0.2653], ["Al", 0.5, 0.0, 0.2653], ["In", 0.75, 0.25, 0.2653], ["Al", 0.5, 0.5, 0.2653], ["In", 0.75, 0.75, 0.2653], ["As", 0.1142, 0.375, 0.2211], ["As", 0.3858, 0.125, 0.2211], ["As", 0.1142, 0.875, 0.2211], ["As", 0.3858, 0.625, 0.2211], ["As", 0.6142, 0.375, 0.2211], ["As", 0.8858, 0.125, 0.2211], ["As", 0.6142, 0.875, 0.2211], ["As", 0.8858, 0.625, 0.2211], ["Al", 0.0, 0.25, 0.1769], ["In", 0.25, 0.0, 0.1769], ["Al", 0.0, 0.75, 0.1769], ["In", 0.25, 0.5, 0.1769], ["Al", 0.5, 0.25, 0.1769], ["In", 0.75, 0.0, 0.1769], ["Al", 0.5, 0.75, 0.1769], ["In", 0.75, 0.5, 0.1769], ["As", 0.1142, 0.125, 0.1327], ["As", 0.3858, 0.375, 0.1327], ["As", 0.1142, 0.625, 0.1327], ["As", 0.3858, 0.875, 0.1327], ["As", 0.6142, 0.125, 0.1327], ["As", 0.8858, 0.375, 0.1327], ["As", 0.6142, 0.625, 0.1327], ["As", 0.8858, 0.875, 0.1327], ["Al", 0.006, 0.999, 0.0894], ["In", 0.2548, 0.2413, 0.0884], ["Al", 0.0094, 0.4972, 0.0902], ["In", 0.256, 0.7406, 0.088], ["Al", 0.4972, 0.0031, 0.0882], ["In", 0.7566, 0.2438, 0.0879], ["Al", 0.5109, 0.4935, 0.0881], ["In", 0.753, 0.7446, 0.0881], ["As", 0.1348, 0.3837, 0.0461], ["As", 0.379, 0.1167, 0.0391], ["As", 0.1169, 0.8725, 0.0459], ["As", 0.4054, 0.6239, 0.0454], ["As", 0.6232, 0.3614, 0.0393], ["As", 0.9096, 0.1338, 0.0435], ["As", 0.6184, 0.8821, 0.0468], ["As", 0.9018, 0.6199, 0.0455], ["Al", 0.0273, 0.2693, 0.0], ["In", 0.2629, 0.96, 0.9956], ["Al", 0.9818, 0.7755, 0.0019], ["In", 0.3013, 0.4713, 0.003], ["Al", 0.487, 0.2454, 0.993], ["In", 0.777, 0.9923, 0.0085], ["Al", 0.5001, 0.7679, 0.0004], ["In", 0.7966, 0.4653, 0.0051], ["O", 0.5353, 0.0512, 0.8135], ["Si", 0.3693, 0.5683, 0.6937], ["O", 0.025, 0.5865, 0.4837], ["O", 0.2736, 0.0695, 0.6605], ["La", 0.2924, 0.7549, 0.7847], ["La", 0.4275, 0.4689, 0.8045], ["Si", 0.1194, 0.8162, 0.9247], ["O", 0.9646, 0.3701, 0.5774], ["La", 0.7351, 0.0085, 0.8292], ["O", 0.7481, 0.923, 0.4935], ["O", 0.878, 0.3882, 0.4686], ["O", 0.227, 0.7356, 0.9098], ["O", 0.7404, 0.1985, 0.865], ["O", 0.5779, 0.0468, 0.8909], ["O", 0.8985, 0.5598, 0.6254], ["O", 0.0582, 0.1674, 0.5387], ["O", 0.8213, 0.8637, 0.8747], ["O", 0.9461, 0.4907, 0.7161], ["O", 0.3469, 0.3777, 0.8629], ["Si", 0.0144, 0.3216, 0.8269], ["O", 0.8583, 0.8457, 0.9874], ["O", 0.144, 0.1012, 0.4641], ["Si", 0.9771, 0.4479, 0.6175], ["La", 0.5667, 0.5001, 0.93], ["O", 0.968, 0.4098, 0.7937], ["O", 0.9025, 0.6633, 0.8851], ["La", 0.6079, 0.7324, 0.7474], ["O", 0.892, 0.9726, 0.5524], ["O", 0.0277, 0.1941, 0.8097], ["La", 0.1418, 0.4754, 0.7569], ["O", 0.5421, 0.1435, 0.9606], ["O", 0.4555, 0.8767, 0.7708], ["Si", 0.2168, 0.3992, 0.8725], ["O", 0.9369, 0.0684, 0.6305], ["O", 0.1861, 0.5318, 0.8833], ["O", 0.0451, 0.8426, 0.8837], ["O", 0.9752, 0.8705, 0.7422], ["O", 0.6, 0.3736, 0.6361], ["O", 0.1576, 0.7634, 0.4994], ["Si", 0.6264, 0.9599, 0.59], ["O", 0.2795, 0.8486, 0.7166], ["Si", 0.1579, 0.1931, 0.922], ["O", 0.5538, 0.4602, 0.4891], ["Si", 0.6967, 0.3316, 0.8631], ["O", 0.0436, 0.7417, 0.9556], ["O", 0.6598, 0.8284, 0.5829], ["O", 0.9574, 0.976, 0.4758], ["O", 0.367, 0.3611, 0.6225], ["O", 0.7236, 0.023, 0.6174], ["O", 0.4276, 0.3693, 0.9722], ["O", 0.2658, 0.5697, 0.7983], ["Si", 0.837, 0.9798, 0.6429], ["O", 0.9227, 0.3463, 0.9721], ["O", 0.2235, 0.871, 0.5865], ["La", 0.4451, 0.1822, 0.865], ["O", 0.6888, 0.6455, 0.6352], ["O", 0.801, 0.9986, 0.6913], ["O", 0.7076, 0.6005, 0.5349], ["La", 0.1866, 0.3606, 0.5689], ["O", 0.7473, 0.0635, 0.9488], ["O", 0.6096, 0.6742, 0.8856], ["O", 0.7608, 0.3934, 0.9015], ["O", 0.773, 0.6559, 0.7226], ["O", 0.9274, 0.3602, 0.6531], ["O", 0.2885, 0.345, 0.769], ["Si", 0.4105, 0.5964, 0.5597], ["La", 0.8063, 0.5154, 0.7773], ["O", 0.2821, 0.4677, 0.7011], ["O", 0.6605, 0.4457, 0.737], ["La", 0.6464, 0.2524, 0.7531], ["O", 0.1442, 0.3692, 0.833], ["O", 0.1758, 0.9311, 0.9408], ["O", 0.4982, 0.9511, 0.6079], ["La", 0.4094, 0.9965, 0.7005], ["La", 0.4392, 0.8095, 0.9099], ["O", 0.586, 0.8471, 0.8365], ["O", 0.6199, 0.032, 0.5481], ["O", 0.4285, 0.626, 0.7326], ["Si", 0.4806, 0.9272, 0.8153], ["O", 0.5927, 0.9068, 0.9486], ["Si", 0.6786, 0.9696, 0.7146], ["La", 0.8702, 0.2029, 0.9166], ["Si", 0.3501, 0.2243, 0.7759], ["O", 0.2335, 0.263, 0.5022], ["O", 0.1589, 0.2299, 0.616], ["O", 0.1657, 0.3304, 0.9113], ["O", 0.3719, 0.9042, 0.8448], ["O", 0.6008, 0.8709, 0.6909], ["O", 0.4838, 0.6627, 0.8179], ["O", 0.868, 0.8465, 0.6387], ["La", 0.1823, 0.6817, 0.6006], ["O", 0.707, 0.9119, 0.7577], ["O", 0.3846, 0.8374, 0.9775], ["Si", 0.6751, 0.0428, 0.5031], ["La", 0.3673, 0.9031, 0.5465], ["O", 0.1442, 0.6758, 0.7293], ["O", 0.1404, 0.8814, 0.7989], ["O", 0.3016, 0.6733, 0.6693], ["Si", 0.6008, 0.7054, 0.8386], ["Si", 0.1702, 0.1406, 0.5117], ["O", 0.5639, 0.3477, 0.8772], ["O", 0.6264, 0.6324, 0.4595], ["La", 0.9411, 0.4965, 0.9151], ["O", 0.4745, 0.2673, 0.7942], ["O", 0.3613, 0.1642, 0.7325], ["Si", 0.2058, 0.7524, 0.6948], ["O", 0.2956, 0.1446, 0.8111], ["La", 0.7479, 0.7577, 0.9359], ["O", 0.1202, 0.1918, 0.9693], ["La", 0.7293, 0.4863, 0.6703], ["Si", 0.0051, 0.8702, 0.7892], ["Si", 0.2563, 0.6001, 0.9184], ["O", 0.5699, 0.0514, 0.4731], ["O", 0.5997, 0.0815, 0.7149], ["O", 0.9158, 0.7785, 0.5052], ["O", 0.0704, 0.2968, 0.7135], ["O", 0.3891, 0.7144, 0.5848], ["Si", 0.6119, 0.0414, 0.9375], ["O", 0.8467, 0.2845, 0.7207], ["Si", 0.6022, 0.5811, 0.5066], ["La", 0.1428, 0.0335, 0.6118], ["O", 0.3786, 0.8949, 0.4702], ["La", 0.8882, 0.1768, 0.5682], ["O", 0.3926, 0.6004, 0.9134], ["O", 0.0267, 0.6741, 0.558], ["O", 0.2499, 0.0597, 0.5386], ["O", 0.0505, 0.1358, 0.8978], ["La", 0.1485, 0.0444, 0.8431], ["O", 0.9542, 0.7621, 0.8157], ["O", 0.2872, 0.5405, 0.5548], ["O", 0.7076, 0.3806, 0.818], ["La", 0.5368, 0.7457, 0.6337], ["O", 0.7567, 0.1553, 0.502], ["O", 0.5682, 0.6844, 0.9646], ["O", 0.4965, 0.5157, 0.5853], ["O", 0.9522, 0.3396, 0.8697], ["La", 0.9334, 0.7301, 0.6944], ["O", 0.7789, 0.1358, 0.7794], ["O", 0.7789, 0.5627, 0.9524], ["La", 0.9392, 0.1159, 0.7493], ["Si", 0.9285, 0.7835, 0.8638], ["O", 0.9506, 0.9842, 0.8095], ["O", 0.1102, 0.4841, 0.6209], ["Si", 0.0376, 0.7003, 0.5103], ["O", 0.2702, 0.135, 0.903], ["O", 0.7031, 0.6686, 0.8096], ["La", 0.253, 0.2707, 0.6745], ["Si", 0.4824, 0.4334, 0.6251], ["O", 0.4842, 0.6452, 0.5218], ["O", 0.1143, 0.7861, 0.6608], ["Si", 0.9508, 0.3574, 0.7018], ["La", 0.8171, 0.6994, 0.581], ["O", 0.4706, 0.536, 0.6615], ["Si", 0.8841, 0.9155, 0.5091], ["O", 0.207, 0.5523, 0.9597]]}, "structure_after_r2scan": {"lattice_angstrom": [[11.771, 0.0, 0.0], [0.0, 11.771, 0.0], [0.0, 0.0, 33.27]], "sites_fractional": [["Al", 0.0346, 0.0248, 0.4364], ["In", 0.2386, 0.2539, 0.438], ["Al", 0.9644, 0.4936, 0.4482], ["In", 0.2582, 0.7731, 0.4468], ["Al", 0.471, 0.9805, 0.4409], ["In", 0.7806, 0.2614, 0.4467], ["Al", 0.5376, 0.5113, 0.437], ["In", 0.7338, 0.7575, 0.4379], ["As", 0.1027, 0.3875, 0.4002], ["As", 0.3843, 0.132, 0.3985], ["As", 0.1197, 0.8725, 0.3964], ["As", 0.3828, 0.6245, 0.403], ["As", 0.626, 0.3612, 0.3983], ["As", 0.8933, 0.1308, 0.3967], ["As", 0.6008, 0.8784, 0.3941], ["As", 0.8814, 0.6328, 0.399], ["Al", 0.0029, 0.2553, 0.3533], ["In", 0.2522, 0.0029, 0.3532], ["Al", 0.0, 0.7505, 0.3536], ["In", 0.2496, 0.5017, 0.3557], ["Al", 0.5019, 0.2502, 0.3534], ["In", 0.7517, 0.003, 0.3546], ["Al", 0.4937, 0.7433, 0.3536], ["In", 0.7507, 0.5004, 0.3543], ["As", 0.1142, 0.125, 0.3096], ["As", 0.3858, 0.375, 0.3096], ["As", 0.1142, 0.625, 0.3096], ["As", 0.3858, 0.875, 0.3096], ["As", 0.6142, 0.125, 0.3096], ["As", 0.8858, 0.375, 0.3096], ["As", 0.6142, 0.625, 0.3096], ["As", 0.8858, 0.875, 0.3096], ["Al", 0.0, 0.0, 0.2653], ["In", 0.25, 0.25, 0.2653], ["Al", 0.0, 0.5, 0.2653], ["In", 0.25, 0.75, 0.2653], ["Al", 0.5, 0.0, 0.2653], ["In", 0.75, 0.25, 0.2653], ["Al", 0.5, 0.5, 0.2653], ["In", 0.75, 0.75, 0.2653], ["As", 0.1142, 0.375, 0.2211], ["As", 0.3858, 0.125, 0.2211], ["As", 0.1142, 0.875, 0.2211], ["As", 0.3858, 0.625, 0.2211], ["As", 0.6142, 0.375, 0.2211], ["As", 0.8858, 0.125, 0.2211], ["As", 0.6142, 0.875, 0.2211], ["As", 0.8858, 0.625, 0.2211], ["Al", 0.0, 0.25, 0.1769], ["In", 0.25, 0.0, 0.1769], ["Al", 0.0, 0.75, 0.1769], ["In", 0.25, 0.5, 0.1769], ["Al", 0.5, 0.25, 0.1769], ["In", 0.75, 0.0, 0.1769], ["Al", 0.5, 0.75, 0.1769], ["In", 0.75, 0.5, 0.1769], ["As", 0.1142, 0.125, 0.1327], ["As", 0.3858, 0.375, 0.1327], ["As", 0.1142, 0.625, 0.1327], ["As", 0.3858, 0.875, 0.1327], ["As", 0.6142, 0.125, 0.1327], ["As", 0.8858, 0.375, 0.1327], ["As", 0.6142, 0.625, 0.1327], ["As", 0.8858, 0.875, 0.1327], ["Al", 0.0024, 0.0004, 0.0888], ["In", 0.2505, 0.2445, 0.0877], ["Al", 0.0078, 0.4976, 0.0892], ["In", 0.2549, 0.7412, 0.0872], ["Al", 0.4937, 0.0051, 0.0882], ["In", 0.7519, 0.2469, 0.0882], ["Al", 0.5047, 0.4993, 0.0875], ["In", 0.7525, 0.7443, 0.0886], ["As", 0.1253, 0.3808, 0.0436], ["As", 0.37, 0.1143, 0.0392], ["As", 0.1066, 0.8681, 0.0456], ["As", 0.4074, 0.634, 0.0442], ["As", 0.6144, 0.3625, 0.0406], ["As", 0.8979, 0.132, 0.0438], ["As", 0.6136, 0.8793, 0.0487], ["As", 0.8959, 0.6191, 0.0448], ["Al", 0.0078, 0.2645, 0.9992], ["In", 0.2446, 0.9614, 0.9945], ["Al", 0.9703, 0.7737, 0.0001], ["In", 0.2966, 0.4783, 0.0057], ["Al", 0.4768, 0.249, 0.9954], ["In", 0.7658, 0.9897, 0.0074], ["Al", 0.499, 0.7953, 0.9934], ["In", 0.7836, 0.4671, 0.0046], ["O", 0.5143, 0.0546, 0.816], ["Si", 0.3505, 0.5736, 0.6908], ["O", 0.029, 0.5868, 0.4804], ["O", 0.2487, 0.077, 0.6637], ["La", 0.2713, 0.7606, 0.7822], ["La", 0.3907, 0.4732, 0.82], ["Si", 0.105, 0.8161, 0.9228], ["O", 0.9432, 0.3706, 0.5766], ["La", 0.718, 0.0059, 0.824], ["O", 0.7481, 0.9221, 0.4884], ["O", 0.8771, 0.3911, 0.4659], ["O", 0.2108, 0.7347, 0.9062], ["O", 0.6862, 0.1964, 0.8668], ["O", 0.5204, 0.0172, 0.8985], ["O", 0.8835, 0.5639, 0.624], ["O", 0.0446, 0.1748, 0.5337], ["O", 0.8041, 0.8677, 0.873], ["O", 0.9323, 0.5003, 0.7149], ["O", 0.3102, 0.3638, 0.8743], ["Si", 0.9857, 0.3236, 0.8258], ["O", 0.8462, 0.8439, 0.9858], ["O", 0.1411, 0.1051, 0.461], ["Si", 0.9583, 0.449, 0.6164], ["La", 0.5435, 0.505, 0.9303], ["O", 0.9531, 0.4236, 0.7948], ["O", 0.8842, 0.6674, 0.8852], ["La", 0.5863, 0.7355, 0.7458], ["O", 0.883, 0.9621, 0.5509], ["O", 0.9969, 0.199, 0.8057], ["La", 0.1253, 0.4837, 0.7565], ["O", 0.5284, 0.1473, 0.962], ["O", 0.4327, 0.888, 0.7686], ["Si", 0.1789, 0.3877, 0.8801], ["O", 0.9184, 0.0644, 0.6285], ["O", 0.152, 0.5235, 0.888], ["O", 0.0282, 0.8451, 0.8825], ["O", 0.9512, 0.858, 0.7395], ["O", 0.5712, 0.3715, 0.6338], ["O", 0.1554, 0.7648, 0.4991], ["Si", 0.6119, 0.959, 0.5845], ["O", 0.2568, 0.8534, 0.7133], ["Si", 0.1197, 0.1823, 0.923], ["O", 0.5425, 0.4604, 0.4865], ["Si", 0.661, 0.3342, 0.8623], ["O", 0.0326, 0.74, 0.9542], ["O", 0.644, 0.8269, 0.5786], ["O", 0.9607, 0.9815, 0.4765], ["O", 0.3393, 0.3662, 0.619], ["O", 0.7047, 0.0206, 0.6141], ["O", 0.4208, 0.3738, 0.9744], ["O", 0.2394, 0.5807, 0.8016], ["Si", 0.8161, 0.9784, 0.6407], ["O", 0.9011, 0.3419, 0.9716], ["O", 0.2068, 0.8701, 0.5867], ["La", 0.4185, 0.1793, 0.8673], ["O", 0.6672, 0.6436, 0.6311], ["O", 0.7777, 0.0037, 0.6885], ["O", 0.6908, 0.6028, 0.5329], ["La", 0.1683, 0.3605, 0.5665], ["O", 0.7218, 0.0525, 0.946], ["O", 0.593, 0.6807, 0.883], ["O", 0.7254, 0.3916, 0.9018], ["O", 0.7432, 0.6502, 0.7187], ["O", 0.9062, 0.3651, 0.6527], ["O", 0.2628, 0.3546, 0.7756], ["Si", 0.3906, 0.5952, 0.556], ["La", 0.7802, 0.5088, 0.7733], ["O", 0.2703, 0.4692, 0.7017], ["O", 0.6352, 0.4391, 0.7328], ["La", 0.6092, 0.2557, 0.754], ["O", 0.1157, 0.3542, 0.8392], ["O", 0.161, 0.9303, 0.9393], ["O", 0.4812, 0.952, 0.5999], ["La", 0.385, 0.0061, 0.7039], ["La", 0.4179, 0.8155, 0.9059], ["O", 0.5686, 0.8479, 0.8318], ["O", 0.6172, 0.0307, 0.5427], ["O", 0.4117, 0.6423, 0.7267], ["Si", 0.4604, 0.93, 0.814], ["O", 0.5744, 0.9021, 0.959], ["Si", 0.6557, 0.9741, 0.7118], ["La", 0.8314, 0.2027, 0.9161], ["Si", 0.3276, 0.235, 0.7784], ["O", 0.2286, 0.2625, 0.5015], ["O", 0.1384, 0.2267, 0.6133], ["O", 0.117, 0.3241, 0.9178], ["O", 0.3523, 0.9001, 0.8428], ["O", 0.5759, 0.8768, 0.6887], ["O", 0.47, 0.662, 0.8139], ["O", 0.8434, 0.8442, 0.6375], ["La", 0.1649, 0.681, 0.5993], ["O", 0.6852, 0.9175, 0.7551], ["O", 0.3664, 0.8433, 0.9749], ["Si", 0.6744, 0.0419, 0.4986], ["La", 0.347, 0.8996, 0.5441], ["O", 0.1294, 0.6774, 0.7284], ["O", 0.1173, 0.8889, 0.7958], ["O", 0.276, 0.6737, 0.6663], ["Si", 0.5856, 0.7059, 0.8355], ["Si", 0.1593, 0.142, 0.5093], ["O", 0.5285, 0.3637, 0.8742], ["O", 0.6153, 0.6345, 0.4578], ["La", 0.9121, 0.4921, 0.9115], ["O", 0.4485, 0.2761, 0.7997], ["O", 0.3503, 0.1852, 0.7336], ["Si", 0.184, 0.7545, 0.6926], ["O", 0.2735, 0.1443, 0.8103], ["La", 0.7326, 0.758, 0.9336], ["O", 0.0938, 0.1715, 0.9709], ["La", 0.7019, 0.4825, 0.667], ["Si", 0.9826, 0.8704, 0.7859], ["Si", 0.2423, 0.5997, 0.9151], ["O", 0.5729, 0.0538, 0.4673], ["O", 0.5782, 0.0872, 0.7132], ["O", 0.9132, 0.7774, 0.4989], ["O", 0.0515, 0.3033, 0.7121], ["O", 0.3716, 0.7115, 0.5823], ["Si", 0.5828, 0.0335, 0.9413], ["O", 0.8278, 0.2991, 0.7218], ["Si", 0.5861, 0.5824, 0.5045], ["La", 0.1263, 0.0302, 0.6129], ["O", 0.3759, 0.8963, 0.468], ["La", 0.8772, 0.1743, 0.5653], ["O", 0.3734, 0.5955, 0.8998], ["O", 0.0135, 0.6746, 0.5548], ["O", 0.2313, 0.0566, 0.5368], ["O", 0.0111, 0.13, 0.8982], ["La", 0.1156, 0.0533, 0.8396], ["O", 0.9362, 0.7657, 0.8149], ["O", 0.2661, 0.5418, 0.5507], ["O", 0.684, 0.38, 0.8174], ["La", 0.5194, 0.7505, 0.631], ["O", 0.7577, 0.1529, 0.4992], ["O", 0.5479, 0.6874, 0.9608], ["O", 0.4753, 0.5099, 0.5801], ["O", 0.9108, 0.3334, 0.8665], ["La", 0.9105, 0.72, 0.6914], ["O", 0.7522, 0.1414, 0.7772], ["O", 0.7619, 0.5642, 0.9519], ["La", 0.9108, 0.1236, 0.7453], ["Si", 0.9116, 0.7865, 0.8628], ["O", 0.9249, 0.9866, 0.8039], ["O", 0.0924, 0.4815, 0.6199], ["Si", 0.0338, 0.7001, 0.5075], ["O", 0.232, 0.1362, 0.9004], ["O", 0.6891, 0.6681, 0.8073], ["La", 0.23, 0.2776, 0.6719], ["Si", 0.457, 0.4352, 0.6215], ["O", 0.4646, 0.6439, 0.5179], ["O", 0.0898, 0.7851, 0.6592], ["Si", 0.9328, 0.3665, 0.7012], ["La", 0.8013, 0.7007, 0.579], ["O", 0.4469, 0.5407, 0.6566], ["Si", 0.8824, 0.9134, 0.5063], ["O", 0.2206, 0.5642, 0.9602]]}, "definitions": "The barrier for holes is the channel's valence edge less the insulator's, and that for electrons is the insulator's conduction edge less the channel's. By our own rule, the glass's valence edge passes over one filled level for every 20 anions, which in oxides usually puts it 0.2 to 0.7 eV under the highest, and with nitrogen can put it further. Its conduction edge passes over up to as many empty levels that are spread over fewer than ten atoms.", "run_times": ["r²SCAN and HSE06 on the channel's crystal in our DFT code (8 atoms): 322 s on 16 vCPUs (Intel Xeon).", "melt, quench and vibrations of the glass with PET-MAD, 6 runs (99 atoms): 2,179 to 2,580 s each on 4 vCPUs (AMD EPYC).", "r²SCAN relaxation of the glass in our DFT code, 6 runs (99 atoms): 121 to 336 s each on 16 vCPUs (AMD EPYC, Intel Xeon).", "levels of the glass in our DFT code, once with HSE06 and twice with dielectric-dependent PBE0, 6 runs (99 atoms): 197 to 767 s each on 16 vCPUs (AMD EPYC, Intel Xeon).", "melt and quench of the insulator on the channel with PET-MAD, 10 runs (243 atoms): 858 to 1,588 s each on 16 vCPUs (AMD EPYC, Intel Xeon).", "r²SCAN relaxation of the stack in our DFT code, 10 runs (243 atoms): 388 to 1,106 s each on 16 vCPUs (AMD EPYC, Intel Xeon)."]}